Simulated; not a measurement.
{"formula": "AuAsSe", "space_group": "Cm", "property": "relaxed structure and formation energy", "method": {"name": "r²SCAN+rVV10", "program": "dft", "known_error": "On layered crystals in our tests, it missed measured formation enthalpies by 0.08 eV per atom and volumes by 1.9% on average. Its competing phases and elements may have used any of our builds. Put on one zero, their energies agreed within 0.13 meV per atom in nine of ten, but about one magnetic run in fifty ended in another state."}, "notes": ["A learned potential took the relaxation's first steps, and DFT finished it. No distortion of lower symmetry was looked for, except any that an order of spins or orbitals brings, so the crystal may be unstable against one.", "The values with spin–orbit coupling rest on a further run, with no atom moved. All the others leave it out.", "The hull is built from a list of measured and predicted phases of these elements, in the same method. Most of those were relaxed by a learned potential and then loosely by DFT, which in a few left the potential's cell as it was.", "In our tests the cohesive energies of 22 transition metals missed by 0.4 eV per atom on average, and a compound carries its elements' errors in proportion.", "The states at the Fermi level are averaged over about 0.1 eV.", "The formation energy is relative to fcc Au, grey As and trigonal Se."], "values": {"formation_energy_eV_per_atom": -0.061, "energy_above_hull_meV_per_atom": 43, "cohesive_energy_eV_per_atom": 3.25, "band_gap_eV": 0.0, "states_at_fermi_level_per_eV_per_atom": 0.16, "unenhanced_sommerfeld_coefficient_mJ_per_K2_per_mol_of_atoms": 0.38, "density_g_per_cm3": 8.66, "volume_Å3_per_atom": 22.44, "magnetic_order": "none", "formation_energy_with_spin_orbit_eV_per_atom": -0.066, "band_gap_with_spin_orbit_eV": 0.0, "states_at_fermi_level_with_spin_orbit_per_eV_per_atom": 0.16, "dimensions_of_bonding": 2, "is_polar": true, "nearest_neighbours_Å": {"As–Se": 2.41, "Au–As": 2.51}, "neighbours": {"Au": "3 As (2 at 2.51 and 1 at 3.22 Å) and 3 Se (2 at 2.57 and 1 at 3.30 Å) [AuAs₂Se₂ square, angles 84 to 98°; 2 more Se at 3.69 Å]", "As": "1 Se at 2.41 Å and 3 Au (2 at 2.51 and 1 at 3.22 Å)", "Se": "1 As at 2.41 Å and 3 Au (2 at 2.57 and 1 at 3.30 Å)"}, "shortest_distances_of_other_pairs_Å": {"Au–Au": 3.78}, "lowest_mixture_of_other_formulas": [{"formula": "As2Se3", "space_group": "P2_1/c", "share_of_atoms": 0.556, "formation_energy_eV_per_atom": -0.137, "structure_is_from": "the Materials Project"}, {"formula": "Au", "share_of_atoms": 0.259}, {"formula": "Au2As3", "space_group": "C2/m", "share_of_atoms": 0.185, "formation_energy_eV_per_atom": -0.018, "structure_is_by_analogy": true}], "energy_above_that_mixture_meV_per_atom": 18}, "structure": {"cell": {"a": 7.822, "b": 3.781, "c": 4.56, "beta": 93.5}, "sites": [["Au", "2a", 0, 0, 0], ["As", "2a", 0.3851, 0, 0.2935], ["Se", "2a", 0.6109, 0, 0.6789]], "relaxed_in": "r²SCAN+rVV10", "before_relaxation": {"source": "a calculated one from the Alexandria database", "space_group": "Cm", "cell": {"a": 8.048, "b": 3.855, "c": 4.604, "beta": 91.7}, "sites": [["Au", "2a", 0, 0, 0], ["As", "2a", 0.3874, 0, 0.2994], ["Se", "2a", 0.6088, 0, 0.6749]]}}, "notes_on_the_results": {"notes": ["Through its 3 Se, Au shares corners with 6 Au (Au–Se–Au 95°). That count leaves out As.", "The strongest bonds, judged by their lengths, form layers, and the shortest contact between those is Au–As at 3.22 Å.", "The crystal lies 43 meV per atom above another structure of this formula, one from our own calculations in space group Pbca. That structure has a formation energy of −0.104 eV per atom and 23.5 Å³ per atom, and is listed with 24 atoms in its primitive cell. On its own mesh of k-points, that structure's gap is 0.8 eV in r²SCAN+rVV10 (a full calculation, which looks between those k-points, may find it up to 1 eV narrower, or closed).", "No lower state came from starting with parallel spins.", "Its electrons could fill whole bands, but these overlap the next by at least 1.10 eV."]}, "run_times": {"relaxation_and_ground_state": ["The learned potential PET-MAD, first guess at the structure, which DFT may not use (3 atoms): 14 s on 4 vCPUs (AMD EPYC).", "r²SCAN+rVV10 single point, 4 runs (3 atoms): from 8 s (120 k-points, spin-polarised) to 18 s (486 k-points, spin-polarised, light settings) on 4 vCPUs (AMD EPYC), summing to 50 s.", "r²SCAN+rVV10 relaxation, 2 runs (3 atoms): 20 s (560 k-points, 9 steps) and 45 s (3,240 k-points, 6 steps) on 16 vCPUs (AMD EPYC).", "r²SCAN+rVV10 single point with band energies (3 atoms, 672 k-points, bands at 888 k-points): 11 s on 16 vCPUs (AMD EPYC).", "r²SCAN+rVV10 single point with density of states (3 atoms, 2,400 k-points): 18 s on 16 vCPUs (AMD EPYC).", "r²SCAN+rVV10+SOC single point with density of states (3 atoms, 2,400 k-points): 47 s on 16 vCPUs (AMD EPYC).", "Together these used 42 vCPU-minutes."]}}